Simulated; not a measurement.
{"material": "amorphous Al₀.₇Ti₀.₃O₁.₆₅ on monolayer WSe₂", "family": "amorphous insulators on monolayer channels", "design": {"channel": "WSe2", "host": "Al", "guest": "Ti", "share": 0.3, "nitrogen": 0}, "what": "one periodic stack of amorphous Al₀.₇Ti₀.₃O₁.₆₅ and monolayer WSe₂, with two interfaces", "formula": "Al36Ti16W12H8O90Se24", "method": "A stack is periodic, with one perfect trigonal prismatic sheet of 12 formula units between the two faces of a film of the insulator. The film was melted and quenched alone by the learned potential PET-MAD, with every mass set to 25 u, and four hydrogens on each face, which extra anions balance (two H₂O in an oxide). Restraints kept it within 21 Å, the anions apart, and each hydrogen on an anion near its face. That potential, with D3's dispersion, laid the sheet on the film and set the stack's height. Then r²SCAN+rVV10 relaxed its atoms for up to about eight steps at Γ, and r²SCAN at one other k-point lined up the sheet and the film's middle by the potentials at their atoms. The insulator's edges are medians over 6 cells of the glass alone, which PET-MAD quenched and r²SCAN relaxed. They are from PBE0 with 1/ε∞ of exact exchange, in one snapshot of PET-MAD's zero-point and 300 K vibrations. The sheet is cut from the 2H crystal, as r²SCAN+rVV10 relaxes that. Its edges are the free sheet's in HSE06, each moved as spin–orbit coupling moves r²SCAN's. The code is our DFT code, but for the crystal, the spin–orbit shifts and the glass's ε∞, which are VASP's.", "check_against_measurements": {"summary": "This method failed its check, against 20 barriers for holes by photoemission on MoS₂ and WS₂ of one or more layers. A change of insulator was 1.31 eV off (root mean square), where 0.5 was allowed and predicting no change gives 1.28. The values were 1.0 eV off, and the worst, one each of TiO₂ and ZnO, 2.5 eV. Three changes of channel on silica were 0.95 eV off, against 0.57. Six conduction edges by internal photoemission were from 0.4 eV too low to 1.4 eV too high. These figures are from before hydrogen was tethered to the anions in the melt. The channel's gap, which the barrier for electrons subtracts, is unchecked, as are the density, the permittivity and the bonds.", "properties": {}}, "caveats": ["The barriers rest on the dipoles of the film's faces, which the potential and the assumed amount of hydrogen set, and the standard errors leave that out. The potential feels no long-range field, and nothing keeps a film unpolarised. So a stack's barriers are for the film's middle, between faces whose own can differ by 2 eV. An insulator that is grown on a sheet may meet it quite differently, and its screening of the sheet's gap isn't included.", "A stack has a gap if r²SCAN gives it over 0.3 eV at its one k-point. The others are averaged in, and the mean is unsound if they are the majority.", "By our own rule, a cell is partly crystallised if its cations' strongest Bragg peak is over half a perfect crystal's. Glassy ones have 0.15 to 0.4 of it, and some lie between.", "The hybrid's gaps of these glasses can miss those of real films by about 2 eV either way. Silica's is 9.9 eV against a measured 8.9 (Afanas'ev and Stesmans, 2000).", "The quick quench leaves defects in some films, such as molecules of water, or silicon with under four anions."], "this_stack": {"electron_barrier_ev": 0.58, "hole_barrier_ev": 3.716, "r2scan_gap_at_one_k_point_ev": 1.241}, "mean_of_all_stacks": {"electron_barrier_ev": 0.297, "hole_barrier_ev": 3.999, "percent_with_a_gap": 87.5}, "partly_crystallised": false, "strongest_bragg_peak_of_the_cations": 0.183, "closest_pair_across_without_hydrogen": {"atoms": "Se–O", "angstrom": 3.0}, "hydrogens_on_no_anion": 0, "oxygens_with_two_or_more_hydrogens": 0, "quench_ps": 13.8, "structure_from_learned_potential": {"lattice_angstrom": [[11.424, 0.0, 0.0], [-5.712, 9.894, 0.0], [0.0, 0.0, 25.16]], "sites_fractional": [["W", 0.1706, 0.6772, 0.0555], ["Se", 0.838, 0.344, 0.9891], ["Se", 0.838, 0.3445, 0.1206], ["W", 0.335, 0.0084, 0.055], ["Se", 0.0038, 0.6771, 0.9892], ["Se", 0.0036, 0.6771, 0.1214], ["W", 0.17, 0.1769, 0.0565], ["Se", 0.8361, 0.8433, 0.9899], ["Se", 0.8379, 0.8447, 0.1222], ["W", 0.3381, 0.5111, 0.0575], ["Se", 0.0047, 0.177, 0.9896], ["Se", 0.0031, 0.1772, 0.1223], ["W", 0.5033, 0.8443, 0.0562], ["Se", 0.1726, 0.5094, 0.9905], ["Se", 0.1697, 0.5109, 0.1223], ["W", 0.5046, 0.3454, 0.0565], ["Se", 0.1697, 0.0115, 0.9892], ["Se", 0.1698, 0.0092, 0.1219], ["W", 0.6706, 0.6775, 0.0566], ["Se", 0.3381, 0.3449, 0.9921], ["Se", 0.3372, 0.3434, 0.1231], ["W", 0.8374, 0.0109, 0.0559], ["Se", 0.5036, 0.6774, 0.9913], ["Se", 0.5048, 0.6792, 0.1231], ["W", 0.6712, 0.1771, 0.0549], ["Se", 0.3371, 0.843, 0.9891], ["Se", 0.3359, 0.8436, 0.1217], ["W", 0.8374, 0.5107, 0.0552], ["Se", 0.5033, 0.1783, 0.9896], ["Se", 0.5012, 0.1751, 0.1201], ["W", 0.0036, 0.8438, 0.0555], ["Se", 0.6697, 0.5108, 0.9899], ["Se", 0.6719, 0.5108, 0.1224], ["W", 0.004, 0.3432, 0.0556], ["Se", 0.6702, 0.0096, 0.9894], ["Se", 0.6708, 0.0106, 0.1215], ["Al", 0.2541, 0.1192, 0.4333], ["O", 0.19, 0.0968, 0.5603], ["Al", 0.7461, 0.3964, 0.8033], ["O", 0.2925, 0.5204, 0.8133], ["O", 0.9663, 0.4725, 0.479], ["Ti", 0.3071, 0.4627, 0.7427], ["O", 0.4031, 0.4108, 0.6965], ["O", 0.9465, 0.6992, 0.6773], ["O", 0.2831, 0.7303, 0.5931], ["Al", 0.794, 0.2829, 0.6923], ["O", 0.0476, 0.0538, 0.8284], ["Al", 0.5316, 0.6678, 0.5551], ["O", 0.7519, 0.9265, 0.6958], ["O", 0.7119, 0.9607, 0.4568], ["O", 0.918, 0.4594, 0.6741], ["O", 0.385, 0.182, 0.4843], ["O", 0.6608, 0.8731, 0.3465], ["Al", 0.6111, 0.464, 0.3311], ["O", 0.1287, 0.4228, 0.4161], ["Al", 0.45, 0.8732, 0.5841], ["Al", 0.0351, 0.2298, 0.6987], ["O", 0.4487, 0.9227, 0.4424], ["O", 0.4345, 0.1796, 0.7319], ["O", 0.935, 0.3938, 0.34], ["Al", 0.1713, 0.7879, 0.5754], ["O", 0.6551, 0.3309, 0.3556], ["O", 0.7157, 0.8917, 0.2506], ["O", 0.1907, 0.6912, 0.7012], ["O", 0.3976, 0.5735, 0.6], ["O", 0.4471, 0.7783, 0.8657], ["Al", 0.612, 0.4449, 0.5532], ["O", 0.5123, 0.8065, 0.5344], ["O", 0.1007, 0.4035, 0.595], ["Ti", 0.7641, 0.1356, 0.4804], ["Ti", 0.5193, 0.5673, 0.6546], ["Al", 0.3515, 0.4676, 0.2958], ["Al", 0.0308, 0.9083, 0.7923], ["Al", 0.9075, 0.5752, 0.6281], ["O", 0.0385, 0.7906, 0.8352], ["Al", 0.0396, 0.2559, 0.442], ["O", 0.6692, 0.4184, 0.268], ["Al", 0.2172, 0.1945, 0.8308], ["O", 0.2412, 0.2904, 0.8858], ["O", 0.5222, 0.8604, 0.6442], ["Al", 0.3502, 0.1935, 0.322], ["O", 0.6743, 0.1966, 0.2184], ["Al", 0.2433, 0.5558, 0.5757], ["Al", 0.121, 0.465, 0.8341], ["O", 0.904, 0.2278, 0.6625], ["O", 0.1464, 0.1771, 0.675], ["O", 0.6346, 0.0898, 0.5272], ["O", 0.5438, 0.7149, 0.4347], ["Ti", 0.3596, 0.1135, 0.5566], ["O", 0.1821, 0.941, 0.4327], ["O", 0.6582, 0.7375, 0.6044], ["O", 0.9487, 0.9419, 0.624], ["O", 0.3101, 0.1066, 0.832], ["O", 0.5845, 0.6927, 0.8023], ["Ti", 0.6898, 0.7985, 0.7496], ["O", 0.2561, 0.5629, 0.5079], ["O", 0.0118, 0.2953, 0.8475], ["Al", 0.6271, 0.7506, 0.2922], ["O", 0.6726, 0.6525, 0.7062], ["Al", 0.1409, 0.55, 0.462], ["O", 0.4034, 0.6257, 0.7086], ["Ti", 0.9238, 0.1256, 0.8218], ["O", 0.8393, 0.5662, 0.7745], ["O", 0.705, 0.6499, 0.3188], ["Al", 0.7276, 0.8572, 0.4074], ["Al", 0.2936, 0.8867, 0.4609], ["Al", 0.1674, 0.8359, 0.6948], ["Al", 0.4529, 0.6323, 0.8476], ["O", 0.8805, 0.187, 0.408], ["O", 0.1929, 0.6374, 0.3434], ["O", 0.8611, 0.8206, 0.7668], ["O", 0.7602, 0.7225, 0.4233], ["O", 0.5378, 0.2645, 0.5641], ["Al", 0.5303, 0.8444, 0.4658], ["O", 0.118, 0.16, 0.4195], ["Al", 0.4557, 0.1007, 0.6717], ["O", 0.5655, 0.5599, 0.5152], ["O", 0.5488, 0.4649, 0.6153], ["Al", 0.6011, 0.5983, 0.4465], ["O", 0.6785, 0.4251, 0.4866], ["Ti", 0.4117, 0.8006, 0.6997], ["O", 0.395, 0.1941, 0.3893], ["O", 0.4444, 0.1434, 0.2814], ["Al", 0.112, 0.4657, 0.3475], ["Al", 0.8333, 0.675, 0.7277], ["Al", 0.4749, 0.1733, 0.7991], ["O", 0.7434, 0.0009, 0.8343], ["O", 0.5355, 0.867, 0.7546], ["O", 0.5664, 0.4621, 0.4029], ["O", 0.6381, 0.199, 0.6572], ["O", 0.1286, 0.934, 0.7359], ["O", 0.9774, 0.713, 0.3673], ["Ti", 0.9821, 0.6121, 0.8296], ["O", 0.1841, 0.3921, 0.3086], ["O", 0.5047, 0.0458, 0.8234], ["O", 0.5813, 0.3329, 0.8218], ["O", 0.1604, 0.8851, 0.6272], ["O", 0.7779, 0.5241, 0.5803], ["O", 0.7652, 0.2896, 0.7588], ["Al", 0.0496, 0.7616, 0.4286], ["Al", 0.3186, 0.2298, 0.7048], ["O", 0.1307, 0.5966, 0.8766], ["O", 0.4586, 0.0318, 0.5987], ["O", 0.8136, 0.3084, 0.5735], ["O", 0.1375, 0.4099, 0.7141], ["Ti", 0.5692, 0.3018, 0.4327], ["Ti", 0.1273, 0.0354, 0.6268], ["Ti", 0.7754, 0.9164, 0.626], ["O", 0.4671, 0.6243, 0.2775], ["O", 0.2625, 0.2766, 0.7687], ["Al", 0.0672, 0.5236, 0.7142], ["O", 0.9455, 0.1457, 0.7544], ["O", 0.1793, 0.0998, 0.3204], ["Ti", 0.882, 0.5435, 0.514], ["O", 0.0513, 0.5232, 0.7836], ["O", 0.8527, 0.4708, 0.862], ["O", 0.3389, 0.1475, 0.6423], ["O", 0.7054, 0.1352, 0.3168], ["Al", 0.04, 0.0753, 0.3537], ["O", 0.4312, 0.3738, 0.3092], ["O", 0.9408, 0.1205, 0.3096], ["O", 0.8134, 0.0595, 0.5846], ["O", 0.0229, 0.6322, 0.5733], ["O", 0.4763, 0.5254, 0.8902], ["O", 0.1717, 0.7159, 0.4482], ["Al", 0.7562, 0.0103, 0.3004], ["O", 0.3587, 0.9318, 0.6977], ["Ti", 0.9343, 0.2571, 0.5839], ["O", 0.9385, 0.7004, 0.483], ["O", 0.9522, 0.221, 0.5044], ["O", 0.2765, 0.9169, 0.5291], ["Ti", 0.6192, 0.2275, 0.2808], ["Ti", 0.7944, 0.2636, 0.3715], ["Ti", 0.5581, 0.9266, 0.825], ["O", 0.8998, 0.9195, 0.3702], ["Al", 0.6348, 0.1869, 0.5843], ["Al", 0.8479, 0.7436, 0.3623], ["O", 0.6887, 0.2274, 0.4374], ["H", 0.9948, 0.2076, 0.2925], ["H", 0.668, 0.4518, 0.233], ["H", 0.6226, 0.1527, 0.1869], ["H", 0.1361, 0.6772, 0.3399], ["H", 0.3278, 0.3744, 0.8889], ["H", 0.2206, 0.6753, 0.8794], ["H", 0.534, 0.494, 0.8754], ["H", 0.2946, 0.0414, 0.8593]]}, "structure_after_r2scan": {"lattice_angstrom": [[11.424, 0.0, 0.0], [-5.712, 9.894, 0.0], [0.0, 0.0, 25.16]], "sites_fractional": [["W", 0.1914, 0.6767, 0.0539], ["Se", 0.8589, 0.3439, 0.9868], ["Se", 0.8588, 0.3443, 0.12], ["W", 0.3572, 0.0095, 0.0536], ["Se", 0.0247, 0.6769, 0.9873], ["Se", 0.0244, 0.6766, 0.12], ["W", 0.1911, 0.1765, 0.0543], ["Se", 0.8571, 0.8432, 0.9876], ["Se", 0.8589, 0.8441, 0.1208], ["W", 0.3595, 0.5106, 0.055], ["Se", 0.0243, 0.1762, 0.9877], ["Se", 0.0246, 0.177, 0.1207], ["W", 0.5244, 0.8442, 0.0546], ["Se", 0.1938, 0.5095, 0.9884], ["Se", 0.1911, 0.5101, 0.1206], ["W", 0.525, 0.3438, 0.0543], ["Se", 0.1909, 0.0105, 0.9872], ["Se", 0.1909, 0.0094, 0.1203], ["W", 0.6916, 0.6775, 0.0546], ["Se", 0.3584, 0.3434, 0.9886], ["Se", 0.3582, 0.3429, 0.1211], ["W", 0.8581, 0.0101, 0.0543], ["Se", 0.5252, 0.6786, 0.9888], ["Se", 0.5255, 0.6782, 0.1214], ["W", 0.6924, 0.1778, 0.0536], ["Se", 0.358, 0.843, 0.9875], ["Se", 0.3569, 0.8435, 0.1205], ["W", 0.8581, 0.5099, 0.0535], ["Se", 0.5248, 0.1773, 0.9873], ["Se", 0.5237, 0.1759, 0.1196], ["W", 0.0243, 0.8434, 0.0537], ["Se", 0.6908, 0.5107, 0.9876], ["Se", 0.6921, 0.5101, 0.1206], ["W", 0.0246, 0.3432, 0.0539], ["Se", 0.6913, 0.0099, 0.9876], ["Se", 0.6917, 0.011, 0.1204], ["Al", 0.2481, 0.118, 0.4339], ["O", 0.1825, 0.0911, 0.5557], ["Al", 0.7457, 0.3991, 0.7998], ["O", 0.2841, 0.5301, 0.8059], ["O", 0.9615, 0.4774, 0.4797], ["Ti", 0.3027, 0.4766, 0.7374], ["O", 0.402, 0.4188, 0.6963], ["O", 0.9488, 0.7068, 0.6777], ["O", 0.2991, 0.7491, 0.6008], ["Al", 0.7883, 0.2836, 0.6903], ["O", 0.0413, 0.0546, 0.8287], ["Al", 0.5229, 0.6664, 0.5549], ["O", 0.7423, 0.9232, 0.6946], ["O", 0.7173, 0.945, 0.4663], ["O", 0.913, 0.4585, 0.673], ["O", 0.3791, 0.1904, 0.4837], ["O", 0.6605, 0.8688, 0.3566], ["Al", 0.6013, 0.4596, 0.3322], ["O", 0.1247, 0.4215, 0.4202], ["Al", 0.4646, 0.904, 0.5732], ["Al", 0.0314, 0.2331, 0.6961], ["O", 0.4525, 0.9127, 0.4379], ["O", 0.4182, 0.1807, 0.7303], ["O", 0.9178, 0.3752, 0.3521], ["Al", 0.1808, 0.7959, 0.5773], ["O", 0.6476, 0.3287, 0.3594], ["O", 0.6966, 0.8893, 0.2595], ["O", 0.1774, 0.6918, 0.7002], ["O", 0.3961, 0.571, 0.6007], ["O", 0.4412, 0.7842, 0.8576], ["Al", 0.6176, 0.4543, 0.5542], ["O", 0.498, 0.7964, 0.5311], ["O", 0.0987, 0.4233, 0.6001], ["Ti", 0.7728, 0.1049, 0.5034], ["Ti", 0.5269, 0.5731, 0.6564], ["Al", 0.3385, 0.4574, 0.3031], ["Al", 0.0275, 0.9046, 0.7955], ["Al", 0.9146, 0.5831, 0.6283], ["O", 0.0363, 0.7837, 0.8358], ["Al", 0.038, 0.2557, 0.4472], ["O", 0.6655, 0.414, 0.2716], ["Al", 0.2009, 0.2091, 0.827], ["O", 0.2019, 0.3303, 0.8717], ["O", 0.5409, 0.8916, 0.6351], ["Al", 0.3437, 0.1844, 0.3211], ["O", 0.6952, 0.1961, 0.2284], ["Al", 0.248, 0.5712, 0.5806], ["Al", 0.1134, 0.4371, 0.8373], ["O", 0.8928, 0.2188, 0.6589], ["O", 0.1408, 0.1835, 0.6688], ["O", 0.6057, 0.0583, 0.5351], ["O", 0.5564, 0.7045, 0.4389], ["Ti", 0.3584, 0.123, 0.5571], ["O", 0.189, 0.9424, 0.4336], ["O", 0.6562, 0.7442, 0.6026], ["O", 0.9368, 0.9527, 0.6216], ["O", 0.3151, 0.1486, 0.8393], ["O", 0.5627, 0.6778, 0.7909], ["Ti", 0.6927, 0.8168, 0.7549], ["O", 0.2472, 0.5707, 0.5128], ["O", 0.9682, 0.2708, 0.8422], ["Al", 0.6164, 0.7469, 0.3007], ["O", 0.6763, 0.6603, 0.7047], ["Al", 0.1355, 0.5506, 0.4646], ["O", 0.3922, 0.6331, 0.6995], ["Ti", 0.9045, 0.1079, 0.8155], ["O", 0.8459, 0.5673, 0.7716], ["O", 0.7013, 0.6466, 0.3209], ["Al", 0.7328, 0.843, 0.4143], ["Al", 0.3008, 0.8843, 0.4589], ["Al", 0.1509, 0.8338, 0.6941], ["Al", 0.4428, 0.6362, 0.84], ["O", 0.8632, 0.1847, 0.4287], ["O", 0.1734, 0.6206, 0.3364], ["O", 0.8573, 0.8206, 0.77], ["O", 0.769, 0.7098, 0.4251], ["O", 0.5412, 0.2737, 0.559], ["Al", 0.5286, 0.8308, 0.4631], ["O", 0.1113, 0.1572, 0.4206], ["Al", 0.4465, 0.1078, 0.6701], ["O", 0.5581, 0.5566, 0.5195], ["O", 0.5612, 0.4718, 0.6182], ["Al", 0.6154, 0.5831, 0.4522], ["O", 0.6871, 0.4606, 0.4837], ["Ti", 0.4052, 0.8081, 0.685], ["O", 0.3865, 0.1861, 0.3888], ["O", 0.4467, 0.1389, 0.284], ["Al", 0.0963, 0.4533, 0.3512], ["Al", 0.8308, 0.6783, 0.7283], ["Al", 0.4643, 0.1857, 0.7978], ["O", 0.7218, 0.9623, 0.8136], ["O", 0.5136, 0.866, 0.7465], ["O", 0.5501, 0.4561, 0.4024], ["O", 0.6331, 0.2078, 0.6551], ["O", 0.1241, 0.9349, 0.7384], ["O", 0.9817, 0.7115, 0.3669], ["Ti", 0.984, 0.6044, 0.8319], ["O", 0.1698, 0.3765, 0.3146], ["O", 0.4922, 0.0541, 0.8185], ["O", 0.5812, 0.3455, 0.8151], ["O", 0.1539, 0.8919, 0.6256], ["O", 0.785, 0.5248, 0.5802], ["O", 0.7623, 0.2864, 0.757], ["Al", 0.0553, 0.7663, 0.4278], ["Al", 0.3091, 0.2374, 0.7015], ["O", 0.1193, 0.57, 0.8791], ["O", 0.447, 0.0459, 0.5999], ["O", 0.8056, 0.2895, 0.564], ["O", 0.1278, 0.4109, 0.7109], ["Ti", 0.5524, 0.2968, 0.4337], ["Ti", 0.1155, 0.0371, 0.6224], ["Ti", 0.7572, 0.919, 0.6243], ["O", 0.4545, 0.6184, 0.2916], ["O", 0.2443, 0.2794, 0.7634], ["Al", 0.0588, 0.525, 0.7166], ["O", 0.9449, 0.1361, 0.7497], ["O", 0.1718, 0.0931, 0.3208], ["Ti", 0.8841, 0.5573, 0.5127], ["O", 0.0452, 0.5099, 0.7859], ["O", 0.8437, 0.4678, 0.8606], ["O", 0.3351, 0.1613, 0.6384], ["O", 0.689, 0.1247, 0.3305], ["Al", 0.0351, 0.0707, 0.3555], ["O", 0.4217, 0.3643, 0.3087], ["O", 0.9273, 0.1173, 0.3188], ["O", 0.8091, 0.0582, 0.5717], ["O", 0.0324, 0.6405, 0.5745], ["O", 0.457, 0.5283, 0.8853], ["O", 0.175, 0.7155, 0.4447], ["Al", 0.7421, 0.0063, 0.3101], ["O", 0.3493, 0.9345, 0.6923], ["Ti", 0.9468, 0.2721, 0.5842], ["O", 0.9558, 0.7201, 0.4854], ["O", 0.9829, 0.2269, 0.5141], ["O", 0.294, 0.9153, 0.5286], ["Ti", 0.6214, 0.2251, 0.2866], ["Ti", 0.7739, 0.2524, 0.3858], ["Ti", 0.5371, 0.9276, 0.8145], ["O", 0.9014, 0.9124, 0.374], ["Al", 0.6285, 0.1903, 0.5828], ["Al", 0.8487, 0.7368, 0.3621], ["O", 0.6581, 0.2254, 0.4464], ["H", 0.9789, 0.2016, 0.2993], ["H", 0.6697, 0.4477, 0.2361], ["H", 0.6493, 0.1322, 0.2], ["H", 0.1193, 0.6637, 0.3365], ["H", 0.2951, 0.3948, 0.8839], ["H", 0.2085, 0.6479, 0.8841], ["H", 0.5176, 0.4966, 0.8743], ["H", 0.3045, 0.0946, 0.8704]]}, "definitions": "The barrier for holes is the channel's valence edge less the insulator's, and that for electrons is the insulator's conduction edge less the channel's. By our own rule, the glass's valence edge passes over one filled level for every 20 anions, which in oxides usually puts it 0.2 to 0.7 eV under the highest, and with nitrogen can put it further. Its conduction edge passes over up to as many empty levels that are spread over fewer than ten atoms.", "run_times": ["r²SCAN and HSE06 on the channel in our DFT code, 2 runs (3 to 12 atoms): 24 to 45 s each on 16 vCPUs (AMD EPYC, Intel Xeon).", "melt, quench and vibrations of the glass with PET-MAD, 6 runs (114 atoms): 2,612 to 3,048 s each on 4 vCPUs (AMD EPYC).", "r²SCAN relaxation of the glass in our DFT code, 6 runs (114 atoms): 104 to 600 s each on 16 vCPUs (AMD EPYC, Intel Xeon).", "levels of the glass in our DFT code, once with HSE06 and twice with dielectric-dependent PBE0, 6 runs (114 atoms): 201 to 953 s each on 16 vCPUs (AMD EPYC).", "melt and quench of the film with PET-MAD, 16 runs (150 atoms): 995 to 2,243 s each on 4 vCPUs (AMD EPYC, Intel Xeon).", "relaxation of the sheet on the film with PET-MAD and D3, 16 runs (186 atoms): 412 to 1,109 s each on 4 vCPUs (AMD EPYC).", "r²SCAN+rVV10 relaxation of the stack in our DFT code, 16 runs (186 atoms): 77 to 430 s each on 16 vCPUs (AMD EPYC, Intel Xeon)."]}